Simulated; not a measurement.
{"formula": "Ca4Au", "space_group": "Fdd2", "property": "electric field gradients and quadrupole couplings", "method": {"name": "r²SCAN", "program": "dft", "known_error": "These runs use's own PAW data, which differ from the ground state's."}, "notes": ["The gradients are for atoms at rest. Vzz is the tensor's principal value of largest size. A coupling is the size of eQVzz/h, for the isotope's tabulated quadrupole moment Q (Stone, IAEA, INDC(NDS)-0833, 2021). A site's number counts its element's sites in the structure's order.", "Spin–orbit coupling is left out, which can move the gradients at and beside Au. In our tests it moved some heavy elements' by next to nothing, and Bi's in Bi₂Se₃ by over half."], "caution": "Some of these results are doubtful; see the notes after them.", "values": {"sites": {"Ca1": {"Vzz_1e21_V_per_m2": -1.9, "asymmetry": 0.19, "isotope": "43Ca", "quadrupole_coupling_size_MHz": 1.88, "highest_NQR_line_MHz": 0.401}, "Ca2": {"Vzz_1e21_V_per_m2": -2.81, "asymmetry": 0.27, "isotope": "43Ca", "quadrupole_coupling_size_MHz": 2.78, "highest_NQR_line_MHz": 0.591}, "Au": {"Vzz_1e21_V_per_m2": 3.18, "asymmetry": 0.19, "Vzz_axis": "at 49° to its shortest bond (to Ca)", "isotope": "197Au", "quadrupole_coupling_size_MHz": 42.1, "highest_NQR_line_MHz": 21.2}}}, "structure": {"cell": {"a": 13.427, "b": 14.128, "c": 8.104}, "sites": [["Ca", "16b", 0.1221, 0.1661, 0], ["Ca", "16b", 0.1252, 0.1682, 0.496], ["Au", "8a", 0, 0, 0.5029]], "relaxed_in": "r²SCAN", "starting_structure": "a calculated one from the Alexandria database"}, "ground_state": {"method": "r²SCAN", "program": "dft", "energy_above_hull_meV_per_atom": 53, "magnetic_order": null}, "notes_on_the_results": {"notes": ["At Au, a coarser mesh of k-points changes the gradient by 7%.", "By Löwdin's projections in the DFT code, Au's d orbitals hold 9.66 electrons, and dxy + dx²−y² − (dxz + dyz)/2 − dz² is 0.00, with z along the axis of Vzz. These counts move charge from anions to cations, so they compare only between sites with like neighbours, and to about 0.03 electron. A positive imbalance makes Vzz more positive, but uneven p orbitals, which aren't counted, often outweigh it.", "The gradient at Au is less sure than the known error says. Those of linear gold(I) were 11 to 38% too small, and those of square-planar gold(III) up to 1.9 mm/s off, most of all where the measured one is near zero.", "At Ca1 and Ca2, a coarser mesh of k-points may change the gradient by up to a quarter, or by 0.04 × 10²¹ V/m² where it is small."]}, "run_times": {"this_property": ["r²SCAN single point with electric field gradients (10 atoms, 960 k-points): 2.2 min on 4 vCPUs (Intel Xeon).", "r²SCAN single point with electric field gradients on a coarser k-mesh as a check (10 atoms, 8×8×8 k-mesh): 99 s on 4 vCPUs (Intel Xeon).", "r²SCAN single point (10 atoms, 240 k-points): 61 s on 4 vCPUs (AMD EPYC).", "Together these used 20 vCPU-minutes."]}}